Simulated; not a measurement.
{"formula": "Cu6AuGa2", "space_group": "Immm", "property": "optical response and colour of a metal", "method": {"name": "r²SCAN", "program": "dft", "known_error": "In our tests on 21 metals, its reflectance near 633 nm missed the measured one by 4 percentage points in the median, but by 19 to 28 in copper, TiN and AuAl₂, and in an earlier test by 38 in VN."}, "notes": ["The spectrum is that of independent particles, without local fields or spin–orbit coupling. The free electrons' damping isn't calculated, but taken as 0.1 eV. The transitions between bands are smeared by 0.1 eV, and their lifetimes, which would smooth peaks and dips, are left out.", "A reflectance is a flat surface's at normal incidence, and the colour is that of its mirror reflection in daylight. They and ε are means over polarisations. The film is free-standing and has that mean ε, and the sunlight is AM1.5G. The sphere is far smaller than the wavelength, and a value for a range is a mean over photon energy.", "r²SCAN puts the filled d bands of Cu too high, so any transitions from them begin too low, in a true metal by some tenths of an eV.", "The lowest plasmon is taken as the first energy at which ε₁ rises through zero with an ε₂ under 2, or under 5 if that zero is sharp. The strongest peak of energy loss can lie far higher. Over 8 eV ε₁ often grazes zero, so the plasmon can be many eV wide, and another zero could have counted. Its energy hasn't been tested against measurement."], "values": {"unscreened_plasma_energy_of_free_electrons_eV": 6.64, "least_unscreened_plasma_energy_over_polarisations_eV": 5.75, "polarisation_of_plasmon_and_onset": "along a", "lowest_plasmon_eV": 13.21, "interband_onset_eV": null, "reflectance_percent": {"450 nm": 57, "550 nm": 69, "633 nm": 79, "650 nm": 80}, "permittivity_at_633_nm": {"ε1": -17, "ε2": 11}, "interband_ε2": {"0.5 eV": 62, "0.75 eV": 48, "1 eV": 54, "1.25 eV": 39, "1.5 eV": 22, "2 eV": 9.6, "3 eV": 8.3, "5 eV": 6.2}, "plasmonic_quality_−ε1/ε2_at_633_nm": 1.6, "colour_CIELAB": {"L*": 87, "a*": 4, "b*": 11, "C*": 12}, "sunlight_absorbed_by_an_opaque_piece_percent": 25, "daylight_through_a_10_nm_film_percent": 35, "width_of_hyperbolic_range_eV": 0.0, "absorption_of_a_small_sphere_in_water_um2_per_um3": {"400 to 700 nm": 22, "700 to 1350 nm": 2.3}, "mean_interband_ε2_from_800_to_2500_nm": 44}, "structure": {"cell": {"a": 4.034, "b": 4.986, "c": 12.031}, "sites": [["Cu", "4i", 0, 0, 0.2141], ["Cu", "8l", 0, 0.255, 0.3937], ["Au", "2a", 0, 0, 0], ["Ga", "4j", 0.5, 0, 0.3426]], "relaxed_in": "r²SCAN", "starting_structure": "a calculated one from the Alexandria database"}, "ground_state": {"method": "r²SCAN", "program": "dft", "energy_above_hull_meV_per_atom": 67, "magnetic_order": "none"}, "notes_on_the_results": {"notes": ["The free electrons' plasma energy is 6.64 eV (7.9 along a, 6.1 along b and 5.8 along c). The plasmon is given for light polarised along a, where the crystal conducts best. With the transitions between bands, the lowest plasmon lies at 13.21 eV, where that polarisation's ε₁ rises through zero and ε₂, with the free electrons' part, is 1.3.", "For light polarised along a, the ε₂ of the transitions between bands is already over 1 at 0.3 eV, the lowest energy that is looked at, so no onset is given. A clear window, in which it stays under 1 just above the plasmon, is looked for only where the plasmon lies under 5 eV.", "At 633 nm, depending on the polarisation, it reflects 80% along a, 79% along b and 77% along c, a contrast of 3 points.", "The absorption of a small sphere of it in water has no strong, clear peak between 0.5 and 5 eV, but rises to 81 μm² per μm³ by 5 eV. The sphere's plasmon needs ε₁ near −3.5 and a small ε₂."]}, "run_times": {"this_property": ["r²SCAN single point with independent-particle optics (9 atoms, 480 k-points, 240-point k-mesh for the optics, 121 bands, k·p interpolation between the k-points): 52 s on 4 vCPUs (AMD EPYC)."]}}